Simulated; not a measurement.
{"material": "amorphous Y₀.₈Ti₀.₂O₁.₁₆N₀.₂₉ on GaN", "family": "amorphous insulators on GaN and silicon carbide", "design": {"channel": "GaN", "host": "Y", "guest": "Ti", "share": 0.2, "nitrogen": 0.2}, "what": "one cell of amorphous Y₀.₈Ti₀.₂O₁.₁₆N₀.₂₉", "formula": "Ti8Y32N12O46", "method": "Quenched from the melt with the learned potential PET-MAD, which also gave the vibrations, and relaxed with its cell in r²SCAN (our DFT code). The gap with vibrations is from one snapshot, so its difference from the gap at rest is noisy. A gap is at Γ. It passes over one filled level for every 20 anions, and up to as many empty ones that are spread over fewer than ten atoms. The optical permittivity is from r²SCAN in VASP.", "check_against_measurements": {"summary": "Barriers for holes were compared with 18 photoemission values from three groups, mostly of simple oxides on GaN. A change of insulator within one group's values was 0.63 eV off, against 1.03 eV for predicting no change, but among the metal oxides alone it was hardly better than predicting no change. Barriers for electrons failed the same check (1.6 eV off, no better than no change), and oxynitrides, the interface's own dipole and the other properties are unchecked.", "properties": {"barrier for holes": {"bar": "missed, with an error in a change of 0.63 eV, where 0.5 was allowed and predicting no change gives 1.03", "least_change_taken_as_resolved": "0.65 eV"}}, "failed": {"barrier for electrons": "an error in a change of 1.63 eV, against a bar of 0.50 and 1.60 for predicting no change"}}, "known_limit": "Against 12 measured cases on GaN and SiC, ten of this method's conduction edges were within about 0.8 eV, as often high as low. MgO's was about 3 eV too low, and that of an oxide of Al and Ti 1.5 eV too high. So a change in the barrier for electrons between insulators was no better than predicting none.", "caveats": ["By our own rule, a cell is partly crystallised if its cations' strongest Bragg peak is over half a perfect crystal's. Glassy ones have 0.15 to 0.4 of it, and some lie between.", "The hybrid's gaps of these glasses can miss those of real films by about 2 eV either way. Silica's is 9.9 eV against a measured 8.9 (Afanas'ev and Stesmans, 2000), and MgO's barriers on GaN are 2.3 eV for holes and 0.1 for electrons, against a measured 1.2 and 2.8 (Supardan and colleagues, 2019)."], "quench_ps": 13.8, "partly_crystallised": false, "density_g_cm3": 4.469, "optical_permittivity_zz": 4.148, "gap_ev": {"r2scan": 2.882, "hse06": 3.726, "dielectric_dependent_pbe0": 4.396, "dielectric_dependent_pbe0_with_vibrations": 4.181}, "cations": {"Ti": {"anions_around": 4.5, "median_bond_angstrom": 1.908}, "Y": {"anions_around": 6.031, "median_bond_angstrom": 2.293}}, "largest_force_left_ev_angstrom": 0.05, "structure_from_learned_potential": {"lattice_angstrom": [[11.573, 0.0, 0.0], [0.0, 11.573, 0.0], [0.0, 0.0, 11.573]], "sites_fractional": [["Ti", 0.7083, 0.4072, 0.3513], ["O", 0.6948, 0.8067, 0.2684], ["N", 0.696, 0.6818, 0.9773], ["Y", 0.3136, 0.4588, 0.9632], ["Y", 0.0506, 0.3771, 0.4586], ["Y", 0.3074, 0.7028, 0.473], ["Y", 0.8698, 0.205, 0.2976], ["Y", 0.3712, 0.9985, 0.4011], ["O", 0.2245, 0.7483, 0.6455], ["N", 0.3857, 0.0824, 0.8614], ["O", 0.8426, 0.4477, 0.6868], ["Y", 0.0322, 0.0769, 0.5014], ["N", 0.6085, 0.1304, 0.9887], ["Y", 0.5166, 0.2219, 0.5246], ["N", 0.4613, 0.6366, 0.1389], ["Y", 0.5388, 0.7146, 0.3217], ["Y", 0.7416, 0.517, 0.861], ["O", 0.3139, 0.1657, 0.0981], ["Ti", 0.9638, 0.3781, 0.7881], ["Y", 0.8031, 0.2581, 0.6227], ["O", 0.6366, 0.5456, 0.3157], ["O", 0.7357, 0.6573, 0.7213], ["Y", 0.8127, 0.7222, 0.1361], ["O", 0.1888, 0.0453, 0.3839], ["Y", 0.3191, 0.9852, 0.7148], ["Ti", 0.015, 0.0955, 0.7926], ["O", 0.6691, 0.3496, 0.863], ["O", 0.4751, 0.383, 0.4297], ["Y", 0.5081, 0.1995, 0.1377], ["Ti", 0.5309, 0.6783, 0.002], ["Ti", 0.723, 0.0101, 0.657], ["O", 0.9963, 0.5529, 0.536], ["Y", 0.8227, 0.7913, 0.8449], ["O", 0.6759, 0.916, 0.5374], ["Ti", 0.8664, 0.611, 0.6198], ["Y", 0.2348, 0.2086, 0.2722], ["O", 0.8208, 0.6894, 0.4946], ["Y", 0.4931, 0.4588, 0.2152], ["O", 0.4347, 0.1459, 0.3159], ["N", 0.1314, 0.0793, 0.678], ["Y", 0.2447, 0.2681, 0.6748], ["O", 0.9312, 0.791, 0.2762], ["O", 0.1991, 0.5822, 0.848], ["O", 0.963, 0.9423, 0.8223], ["O", 0.8716, 0.254, 0.116], ["Y", 0.7765, 0.2269, 0.9604], ["Y", 0.4982, 0.2611, 0.8481], ["O", 0.3149, 0.3851, 0.2563], ["O", 0.1083, 0.0979, 0.9281], ["N", 0.6927, 0.9143, 0.7797], ["O", 0.6928, 0.2992, 0.4757], ["O", 0.157, 0.4744, 0.0725], ["Y", 0.3318, 0.8372, 0.1321], ["O", 0.4502, 0.595, 0.891], ["Y", 0.8145, 0.872, 0.4022], ["Y", 0.5458, 0.9712, 0.8985], ["N", 0.09, 0.3803, 0.6871], ["N", 0.9099, 0.2236, 0.8059], ["O", 0.1693, 0.9395, 0.1462], ["O", 0.4456, 0.8445, 0.7469], ["N", 0.9255, 0.469, 0.9177], ["O", 0.3711, 0.573, 0.3478], ["O", 0.4568, 0.8254, 0.9861], ["O", 0.638, 0.3177, 0.2355], ["O", 0.9342, 0.2368, 0.4912], ["Y", 0.0515, 0.6079, 0.9812], ["O", 0.2657, 0.5197, 0.5412], ["Y", 0.5929, 0.7771, 0.6487], ["Ti", 0.2659, 0.1579, 0.9451], ["O", 0.0186, 0.8856, 0.5024], ["Y", 0.9899, 0.4009, 0.1593], ["N", 0.3696, 0.8287, 0.3169], ["Y", 0.3176, 0.7323, 0.8402], ["O", 0.2327, 0.2952, 0.4657], ["O", 0.1005, 0.4854, 0.3127], ["O", 0.1481, 0.7085, 0.3475], ["Y", 0.0927, 0.8863, 0.3102], ["O", 0.4087, 0.0614, 0.5702], ["O", 0.1967, 0.8753, 0.8388], ["Y", 0.0848, 0.9077, 0.984], ["O", 0.2059, 0.7189, 0.0536], ["O", 0.8708, 0.0591, 0.6301], ["O", 0.4336, 0.2956, 0.6713], ["N", 0.287, 0.2971, 0.8714], ["Y", 0.0693, 0.8547, 0.6779], ["O", 0.6456, 0.1502, 0.6656], ["N", 0.8647, 0.4166, 0.3301], ["Ti", 0.3315, 0.4269, 0.4208], ["O", 0.9642, 0.6972, 0.7206], ["O", 0.9102, 0.0289, 0.3481], ["Y", 0.2275, 0.5837, 0.2186], ["O", 0.9409, 0.7782, 0.9971], ["O", 0.0531, 0.2532, 0.2808], ["Y", 0.9677, 0.6176, 0.3526], ["O", 0.4937, 0.7193, 0.5082], ["O", 0.9446, 0.5875, 0.1535], ["Y", 0.1396, 0.5654, 0.6694], ["O", 0.4675, 0.3636, 0.0434]]}, "structure_after_r2scan": {"lattice_angstrom": [[11.123, -0.04, 0.173], [-0.04, 12.007, -0.054], [0.173, -0.054, 11.498]], "sites_fractional": [["Ti", 0.6972, 0.4128, 0.3574], ["O", 0.6913, 0.8121, 0.264], ["N", 0.6994, 0.6722, 0.9798], ["Y", 0.3153, 0.4562, 0.9468], ["Y", 0.053, 0.3807, 0.4649], ["Y", 0.3057, 0.696, 0.4718], ["Y", 0.8558, 0.2142, 0.3172], ["Y", 0.3807, 0.9945, 0.3976], ["O", 0.2201, 0.7409, 0.6433], ["N", 0.3844, 0.0806, 0.8666], ["O", 0.8362, 0.4476, 0.6855], ["Y", 0.0273, 0.0768, 0.4992], ["N", 0.6132, 0.134, 0.9956], ["Y", 0.5118, 0.2194, 0.5146], ["N", 0.4526, 0.6432, 0.1304], ["Y", 0.537, 0.7117, 0.3135], ["Y", 0.7303, 0.5113, 0.8555], ["O", 0.3093, 0.1708, 0.1036], ["Ti", 0.9609, 0.379, 0.7862], ["Y", 0.7932, 0.2568, 0.6338], ["O", 0.6472, 0.5531, 0.2979], ["O", 0.7249, 0.6539, 0.7235], ["Y", 0.8115, 0.7157, 0.141], ["O", 0.1938, 0.0447, 0.382], ["Y", 0.3192, 0.988, 0.7178], ["Ti", 0.0046, 0.0895, 0.7896], ["O", 0.6743, 0.3412, 0.8503], ["O", 0.501, 0.3977, 0.444], ["Y", 0.504, 0.2128, 0.1405], ["Ti", 0.5307, 0.6817, 0.9925], ["Ti", 0.7174, 0.0107, 0.6614], ["O", 0.9935, 0.554, 0.5362], ["Y", 0.8174, 0.7839, 0.8481], ["O", 0.6751, 0.9211, 0.538], ["Ti", 0.8587, 0.612, 0.6195], ["Y", 0.2394, 0.21, 0.2852], ["O", 0.8144, 0.6934, 0.4985], ["Y", 0.5034, 0.4693, 0.1937], ["O", 0.4466, 0.145, 0.3218], ["N", 0.1297, 0.0782, 0.6777], ["Y", 0.2393, 0.2628, 0.6762], ["O", 0.9368, 0.7891, 0.2771], ["O", 0.2003, 0.5825, 0.8461], ["O", 0.9569, 0.9364, 0.8224], ["O", 0.8741, 0.2597, 0.1298], ["Y", 0.7811, 0.2384, 0.9713], ["Y", 0.5019, 0.2504, 0.8395], ["O", 0.3446, 0.3713, 0.2609], ["O", 0.1003, 0.0907, 0.929], ["N", 0.6912, 0.9112, 0.7795], ["O", 0.6994, 0.2726, 0.4631], ["O", 0.1646, 0.4778, 0.0714], ["Y", 0.333, 0.8342, 0.1248], ["O", 0.4574, 0.5981, 0.8785], ["Y", 0.8147, 0.8768, 0.398], ["Y", 0.5491, 0.98, 0.9055], ["N", 0.0941, 0.386, 0.6846], ["N", 0.9141, 0.2267, 0.8091], ["O", 0.1712, 0.9352, 0.1427], ["O", 0.4408, 0.8458, 0.7343], ["N", 0.9206, 0.4711, 0.914], ["O", 0.3793, 0.5686, 0.3401], ["O", 0.4635, 0.8262, 0.9765], ["O", 0.6385, 0.3303, 0.2315], ["O", 0.9393, 0.2391, 0.506], ["Y", 0.0497, 0.6061, 0.9843], ["O", 0.2683, 0.5207, 0.5361], ["Y", 0.5963, 0.7783, 0.6411], ["Ti", 0.2585, 0.1565, 0.9509], ["O", 0.0162, 0.8904, 0.4993], ["Y", 0.9951, 0.4003, 0.1705], ["N", 0.3547, 0.8261, 0.3151], ["Y", 0.3172, 0.7331, 0.8322], ["O", 0.2475, 0.2992, 0.4689], ["O", 0.106, 0.4845, 0.3134], ["O", 0.146, 0.6993, 0.3521], ["Y", 0.1104, 0.8751, 0.3148], ["O", 0.4053, 0.0622, 0.5657], ["O", 0.195, 0.8717, 0.835], ["Y", 0.0784, 0.9079, 0.9834], ["O", 0.2035, 0.7187, 0.0531], ["O", 0.8715, 0.0645, 0.6454], ["O", 0.4329, 0.2928, 0.669], ["N", 0.2804, 0.2885, 0.8741], ["Y", 0.0652, 0.8517, 0.6754], ["O", 0.6334, 0.1446, 0.6773], ["N", 0.8591, 0.4202, 0.345], ["Ti", 0.3489, 0.4293, 0.4212], ["O", 0.9595, 0.6974, 0.7189], ["O", 0.8901, 0.0402, 0.3601], ["Y", 0.2322, 0.5897, 0.2137], ["O", 0.9392, 0.7725, 0.9976], ["O", 0.0541, 0.2598, 0.2951], ["Y", 0.9644, 0.6161, 0.3548], ["O", 0.4972, 0.7202, 0.4999], ["O", 0.9458, 0.5838, 0.1588], ["Y", 0.1369, 0.5657, 0.6697], ["O", 0.4741, 0.3708, 0.0297]]}, "run_times": ["r²SCAN and HSE06 on the channel's crystal in our DFT code (4 atoms): 11 s on 16 vCPUs (Intel Xeon).", "melt, quench and vibrations of the glass with PET-MAD, 6 runs (98 atoms): 692 to 1,966 s each on 4 vCPUs (AMD EPYC, Intel Xeon).", "r²SCAN relaxation of the glass in our DFT code, 6 runs (98 atoms): 188 to 644 s each on 16 vCPUs (Intel Xeon).", "levels of the glass in our DFT code, once with HSE06 and twice with dielectric-dependent PBE0, 6 runs (98 atoms): 347 to 699 s each on 16 vCPUs (Intel Xeon).", "melt and quench of the insulator on the channel with PET-MAD, 10 runs (284 atoms): 998 to 2,232 s each on 16 vCPUs (AMD EPYC).", "r²SCAN relaxation of the stack in our DFT code, 10 runs (374 atoms): 447 to 1,255 s each on 16 vCPUs (Intel Xeon)."]}